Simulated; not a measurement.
{"formula": "Yb2NpO6", "space_group": "P4_2/mnm", "property": "relaxed structure and formation energy", "method": {"name": "r²SCAN+U (U = 1 eV on Np)", "program": "dft", "known_error": "On 18 oxides and halides of Np and Pu in our tests, each left out of the fit of its elements' energies, it missed measured formation enthalpies by 0.04 eV per atom on average, but, partly against estimated enthalpies, it put some halides 0.05 to 0.27 too low."}, "notes": ["A learned potential took the relaxation's first steps, and DFT finished it. No distortion of lower symmetry was looked for, except any that an order of spins or orbitals brings, so the crystal may be unstable against one.", "The values with spin–orbit coupling rest on a further run, with no atom moved and the spins started along c. All the others leave it out.", "The hull is built from a list of measured and predicted phases of these elements, in the same method. Most of those were relaxed by a learned potential and then loosely by DFT, which in a few left the potential's cell as it was.", "The energies of the metals with a U, and of O₂, F₂ and Cl₂, each have a shift that is fitted to measured formation enthalpies.", "A label such as O1 counts that element's sites, in the structure's order.", "The formation energy is relative to fcc Yb, Np's fitted energy and O₂'s fitted energy.", "Our list of phases has no other structure of this formula, so none was compared.", "r²SCAN binds trivalent Yb too weakly, by about 0.6 eV for each Yb atom beyond its usual error, and divalent YbCl₂ by 0.4, in our tests against measurement. It also puts Yb's filled 4f levels too high, which narrows the gap of a compound of divalent Yb or closes it.", "The moments on neptunium are the spins alone, without the orbital moment, which opposes the spin and is usually as large or larger. The real moments on neptunium, and their order, may be quite different, or they may vanish.", "Neptunium has no stable isotope, so this crystal is radioactive.", "The formation energy isn't corrected for spin–orbit coupling.", "Beside the open 4f shell of trivalent Ce, Eu or Yb, the gap in r²SCAN+U usually opens at the 4f levels, and was 4 to 8 times too narrow in our tests on five oxides.", "With spin–orbit coupling a gap in r²SCAN+U is usually too narrow, so it needn't be nearer the real one than the gap without.", "r²SCAN+U can choose the wrong magnetic order, or give one to a crystal that really has none."], "caution": "Some of these results are doubtful; see the notes after them.", "structure": {"cell": {"a": 5.001, "c": 10.181}, "sites": [["Yb", "4e", 0, 0, 0.3342], ["Np", "2a", 0, 0, 0], ["O", "4f", 0.2953, 0.2953, 0], ["O", "8j", 0.3143, 0.3143, 0.3431]], "relaxed_in": "r²SCAN+U (U = 1 eV on Np)", "before_relaxation": {"source": "a guess, made by putting other elements into another crystal's structure, and relaxing or resizing it with learned potentials", "space_group": "P4_2/mnm", "cell": {"a": 5.007, "c": 10.132}, "sites": [["Yb", "4e", 0, 0, 0.3348], ["Np", "2a", 0, 0, 0], ["O", "4f", 0.2943, 0.2943, 0], ["O", "8j", 0.3134, 0.3134, 0.3435]]}}, "values": {"formation_energy_eV_per_atom": -3.306, "energy_above_hull_meV_per_atom": 6, "band_gap_eV": 0.92, "gap_is_direct": false, "least_direct_gap_eV": 0.96, "density_g_per_cm3": 8.86, "volume_Å3_per_atom": 14.15, "magnetic_order": "ferrimagnetic", "kind_of_order_is_decided_in_this_method": false, "net_moment_μB_per_formula_unit": 1.0, "band_gap_with_spin_orbit_eV": 0.75, "dimensions_of_bonding": 3, "is_polar": false, "nearest_neighbours_Å": {"Np–O": 2.07, "Yb–O": 2.22}, "neighbours": {"Yb": "6 O (4 at 2.22 and 2 at 2.23 Å) [YbO₆ octahedron, angles 72 to 103°]", "Np": "6 O (4 at 2.07 and 2 at 2.09 Å) [NpO₆ octahedron, angles 79 to 101°]", "O1": "1 Np at 2.09 Å and 2 Yb at 2.22 Å", "O2": "1 Np at 2.07 Å and 2 Yb at 2.22 and 2.23 Å"}, "shortest_distances_of_other_pairs_Å": {"Yb–Yb": 3.38, "Yb–Np": 3.4}, "lowest_mixture_of_other_formulas": [{"formula": "YbNpO4", "space_group": "R-3m", "share_of_atoms": 0.533, "formation_energy_eV_per_atom": -3.444, "structure_is_from": "OQMD"}, {"formula": "Yb6NpO12", "space_group": "R-3", "share_of_atoms": 0.422, "formation_energy_eV_per_atom": -3.494, "structure_is_by_analogy": true}, {"formula": "O2", "share_of_atoms": 0.044}], "energy_above_that_mixture_meV_per_atom": 6}, "notes_on_the_results": {"notes": ["Through its 6 O, Yb shares edges with 1 Yb and 1 Np, and corners with 4 Yb (Yb–O–Yb 124°) and 4 Np. Through its 6 O, Np shares edges with 2 Yb, and corners with 8 Yb.", "The relaxed crystal is itself among the listed phases, one built by analogy with a form of Sc₂NpO₆.", "The magnetic order is undecided, since the lowest states are too close to rank with confidence.", "The gap depends on the order: in r²SCAN+U and on the same k-points, another state, with opposed spins and no net moment, has a gap that is 0.07 eV wider.", "Occupations of the f shells' natural orbitals, out of 1 for each spin, with U = 1 eV on Np: Np, majority 1.00, 0.38, 0.37, 0.34, 0.14, 0.13, 0.12 and minority 0.28, 0.25, 0.24, 0.13, 0.12 × 2, 0.01. These 5f orbitals are found without spin–orbit coupling, which would mix them, so the real states are combinations of them.", "The electrons with a U may settle in several states, and this is the lowest that a search found in this cell.", "The band gap is indirect, from a point near k = (0.31, 0.29, 0.5) to Z. Both edges of the gap belong to the minority spin. The least direct gap within one spin lies at a point near k = (0.22, 0.19, 0.5). Here k is in the reciprocal axes of the conventional cell.", "Spin–orbit coupling changes the gap by at most a third, and on average narrows the direct gaps by under a third of the least one, so the bands are taken not to be inverted by it."]}, "run_times": {"relaxation_and_ground_state": ["The learned potential PET-OMat, first guess at the structure, which DFT may not use (18 atoms): 8 s on 4 vCPUs (Intel Xeon).", "r²SCAN+U single point, 23 runs (18 atoms): from 49 s (18 k-points, spin-polarised, light settings) to 15 min (64 k-points, spin-polarised, light settings) on 4 vCPUs (Intel Xeon), summing to 2.5 h.", "r²SCAN+U single point, 12 runs (spin-polarised): from 70 s (36 atoms, 32 k-points, light settings) to 5.8 min (36 atoms, 72 k-points) on 16 vCPUs, summing to 34 min.", "r²SCAN+U single point (36 atoms, 72 k-points, spin-polarised): 17 min on 32 vCPUs (AMD EPYC).", "r²SCAN+U search for the lowest filling of the orbitals, 2 runs (18 atoms, 8 k-points, spin-polarised, light settings): 46 s to 2.1 min each on 4 vCPUs (Intel Xeon).", "r²SCAN+U relaxation, 2 runs (18 atoms, 64 k-points, spin-polarised): 2.9 min (7 steps) and 4.3 min (2 steps) on 16 vCPUs (Intel Xeon).", "r²SCAN+U relaxation, 2 runs (36 atoms, 72 k-points, spin-polarised): 16 min (6 steps) and 25 min (7 steps) on 32 vCPUs (Intel Xeon).", "r²SCAN+U relaxation, with its SCF unconverged, 2 runs (spin-polarised): 1.8 min (18 atoms, 64 k-points) and 4.0 min (36 atoms, 72 k-points) on 16 vCPUs (Intel Xeon).", "r²SCAN+U single point, with its SCF unconverged (36 atoms, 72 k-points, spin-polarised): 7.8 min on 16 vCPUs (Intel Xeon).", "r²SCAN+U single point with band energies, 3 runs (18 atoms, spin-polarised): from 38 s (75 k-points, bands at 18 k-points) to 1.9 min (144 k-points, bands at 71 k-points) on 16 vCPUs (Intel Xeon), summing to 4.2 min.", "r²SCAN+U+SOC single point with band energies, with its SCF unconverged, 2 runs (18 atoms, 75 k-points): 5.0 min (with a search for the band edges over many further k-points) and 5.5 min (bands at 18 k-points) on 16 vCPUs (Intel Xeon).", "r²SCAN+U+SOC single point with band energies, 4 runs (18 atoms, 75 k-points): from 6.3 min (bands at 18 k-points) to 11 min (with a search for the band edges over many further k-points) on 16 vCPUs (Intel Xeon), summing to 33 min.", "Together these used 68 vCPU-hours."]}}